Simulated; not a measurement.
{"formula": "ZrNiGa", "space_group": "P-62m", "property": "optical response and colour of a metal", "method": {"name": "r²SCAN", "program": "dft", "known_error": "In our tests on 21 metals, its reflectance near 633 nm missed the measured one by 4 percentage points in the median, but by 19 to 28 in copper, TiN and AuAl₂, and in an earlier test by 38 in VN."}, "notes": ["The spectrum is that of independent particles, without local fields or spin–orbit coupling. The free electrons' damping isn't calculated, but taken as 0.1 eV. The transitions between bands are smeared by 0.1 eV, and their lifetimes, which would smooth peaks and dips, are left out.", "A reflectance is a flat surface's at normal incidence, and the colour is that of its mirror reflection in daylight. They and ε are means over polarisations. The film is free-standing and has that mean ε, and the sunlight is AM1.5G. The sphere is far smaller than the wavelength, and a value for a range is a mean over photon energy.", "The lowest plasmon is taken as the first energy at which ε₁ rises through zero with an ε₂ under 2, or under 5 if that zero is sharp. The strongest peak of energy loss can lie far higher. Over 8 eV ε₁ often grazes zero, so the plasmon can be many eV wide, and another zero could have counted. Its energy hasn't been tested against measurement."], "caution": "Some of these results are doubtful; see the notes after them.", "values": {"unscreened_plasma_energy_of_free_electrons_eV": 2.86, "least_unscreened_plasma_energy_over_polarisations_eV": 0.9, "polarisation_of_plasmon_and_onset": "along c", "lowest_plasmon_eV": 16.35, "interband_onset_eV": null, "reflectance_percent": {"450 nm": 53, "550 nm": 55, "633 nm": 57, "650 nm": 57}, "permittivity_at_633_nm": {"ε1": 11, "ε2": 34}, "interband_ε2": {"0.5 eV": 10, "0.75 eV": 29, "1 eV": 25, "1.25 eV": 28, "1.5 eV": 25, "2 eV": 33, "3 eV": 18, "5 eV": 10}, "colour_CIELAB": {"L*": 80, "a*": 0, "b*": 2, "C*": 2}, "sunlight_absorbed_by_an_opaque_piece_percent": 45, "daylight_through_a_10_nm_film_percent": 16, "width_of_hyperbolic_range_eV": 0.36, "absorption_of_a_small_sphere_in_water_um2_per_um3": {"400 to 700 nm": 11, "700 to 1350 nm": 3.5}, "mean_interband_ε2_from_800_to_2500_nm": 26}, "structure": {"cell": {"a": 6.851, "c": 3.442}, "sites": [["Zr", "3f", 0.4032, 0, 0], ["Ni", "1a", 0, 0, 0], ["Ni", "2d", "1/3", "2/3", 0.5], ["Ga", "3g", 0.7416, 0, 0.5]], "relaxed_in": "r²SCAN", "starting_structure": "a calculated one from the Materials Project"}, "ground_state": {"method": "r²SCAN", "program": "dft", "energy_above_hull_meV_per_atom": 0, "magnetic_order": "none"}, "notes_on_the_results": {"notes": ["The free electrons' plasma energy is 2.86 eV (0.9 across c and 4.8 along c). The plasmon is given for light polarised along c, where the crystal conducts best. That polarisation's ε₁ first rises through zero at 0.77 eV, but with an ε₂ of 19 that is too damped to count as a plasmon. The lowest zero that is sharp, or has little loss, is the plasmon at 16.35 eV.", "Up to 8 eV, the mean ε₂ of the transitions between bands has local peaks of 32 at 0.8 eV and 33 at 2.0 eV. For light polarised along c, the ε₂ of the transitions between bands is already over 1 at 0.3 eV, the lowest energy that is looked at, so no onset is given. A clear window, in which it stays under 1 just above the plasmon, is looked for only where the plasmon lies under 5 eV.", "At 633 nm, depending on the polarisation, it reflects 61% across c and 51% along c, a contrast of 9 points by the unrounded values.", "The absorption of a small sphere of it in water has no strong, clear peak between 0.5 and 5 eV, but rises to 51 μm² per μm³ by 5 eV. The sphere's plasmon needs ε₁ near −3.5 and a small ε₂.", "From 0.3 eV, the lowest energy that is looked at, to 0.66 eV the crystal is hyperbolic: ε₁ is negative for one polarisation and positive for another, and in both larger in size than ε₂. The loss matters least at 0.48 eV, where ε is 53 + 11i across c and −67 + 26i along c. Its upper end is set by the negative ε₁, where ε is −13 + 14i along c.", "Its free electrons move almost only along one direction. Such a metal often opens a gap by a Peierls distortion, which needs a larger cell or less symmetry than the relaxation allows."]}, "run_times": {"this_property": ["r²SCAN single point with independent-particle optics (9 atoms, 637 k-points, 73 empty bands): 40 min on 4 vCPUs (AMD EPYC)."]}}